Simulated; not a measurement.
{"formula": "Cs2V5O13", "space_group": "I4mm", "property": "effective masses", "method": {"name": "r²SCAN+U without spin–orbit coupling or phonons, as the bare bands' conductivity masses, averaged over each edge's carriers at 300 K", "program": "The DFT code and BoltzTraP2 26.3.1"}, "notes": ["A carrier's mass is the harmonic mean over directions.", "The distance to the next band is the least at one k-point, among the states within 0.1 eV of the edge.", "The moments are held in their order, which a real crystal may have lost at 300 K. Another order, even of nearly the same energy, can halve or double a heavy mass.", "Values are capped at 50 mₑ. A heavier mass is only rough, and the interpolation's noise can make it far too light.", "These masses can depend strongly on the U, and with the same U two codes differed by a quarter in one of our tests. Real carriers in such a crystal may hop as small polarons, which are left out.", "The remaining notes are on the crystal's structure and ground state.", "r²SCAN+U can choose the wrong magnetic order, or give one to a crystal that really has none.", "A U can give moments to a compound with one d electron that really has none, as it does the metal SrVO₃, and VO₂, whose ions really pair."], "caution": "Some of these results are doubtful; see the notes after them.", "structure": {"cell": {"a": 7.812, "c": 11.732}, "sites": [["Cs", "4b", 0, 0.5, 0], ["V", "2a", 0, 0, 0.1046], ["V", "8c", 0.2228, 0.2228, 0.7512], ["O", "2a", 0, 0, 0.9687], ["O", "8c", 0.17, 0.17, 0.1477], ["O", "8c", 0.2147, 0.2147, 0.3745], ["O", "8d", 0.2666, 0, 0.7333]], "relaxed_in": "r²SCAN+U (U = 1 eV on V)", "starting_structure": "a calculated one from the Materials Project"}, "values": {"electron_mass_mₑ": 2.6, "electron_masses_by_direction_mₑ": {"in the ab plane": 1.7, "along c": "over 50"}, "electron_density_of_states_mass_mₑ": 5.0, "effective_density_of_conduction_states_at_300_K_per_cm3": 2.8e+20, "distance_to_the_next_conduction_band_of_its_spin_eV": 0.09, "hole_mass_mₑ": "over 50", "hole_masses_by_direction_mₑ": {"in the ab plane": 40, "along c": "over 50"}, "hole_density_of_states_mass_mₑ": 16, "effective_density_of_valence_states_at_300_K_per_cm3": 1.7e+21, "distance_to_the_next_valence_band_of_its_spin_eV": 1.82}, "ground_state": {"method": "r²SCAN+U", "program": "dft", "energy_above_hull_meV_per_atom": 0, "magnetic_order": "antiferromagnetic"}, "notes_on_the_results": {"notes": ["Electrons: 1.72 mₑ in the ab plane and 1400 along c, with a harmonic mean of 2.58. Their density-of-states mass, with all bands and valleys, is 5.03 mₑ. At the edge's own wavevector, the next band of its spin lies 0.24 eV higher. Among the states within 0.1 eV of the edge, that vertical distance falls to about 0.09 eV.", "Holes: 40.5 mₑ in the ab plane and 7900 along c, with a harmonic mean of 61. Their density-of-states mass, with all bands and valleys, is 16.4 mₑ. At the edge's own wavevector, the next band of its spin lies 2.06 eV lower. Among the states within 0.1 eV of the edge, that vertical distance falls to about 1.82 eV.", "The gap of these bands, 1.46 eV, is well under HSE06's, 2.59, but HSE06 can overstate the gaps of such compounds, so either may be the nearer.", "The magnetic cell is twice as large as the crystal's primitive cell. That folds the bands, so the next band can be the same one, brought from another wavevector."], "on_the_method": {"known_error": "We have no test on magnets or on bands as narrow as its holes', whose masses depend strongly on the functional and the U, and whose real carriers often hop as small polarons."}}, "run_times": {"this_property": ["r²SCAN+U single point with band energies, 5 runs (40 atoms, 256 k-points, spin-polarised): from 2.8 min (bands at 18 k-points) to 9.9 min (bands at 320 k-points) on 16 vCPUs (AMD EPYC), summing to 34 min.", "BoltzTraP2, band interpolation and Boltzmann transport (40 atoms, 18 bands, 355 irreducible k-points): 5 s on 4 vCPUs (AMD EPYC).", "Together these used 9.0 vCPU-hours."]}}